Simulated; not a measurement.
{"formula": "C6H12N6O8Pt", "space_group": "P2_1/c", "property": "Bader charges", "method": {"name": "r²SCAN+rVV10, with Bader's analysis of the density", "program": "our DFT code", "known_error": "In our tests on over 100 crystals, our DFT code's and VASP's mean charges of an element differed by 0.01 e in the median, and by about 0.3 e at most, in perchlorates, where our DFT code's match a calculation with all the electrons."}, "notes": ["Sites are numbered by element in the order of the structure's list, and are given only where an element's atoms differ by 0.05 e or more.", "A Bader charge is not an oxidation state: in a salt it's usually smaller, and in an alloy it also counts how the atoms share the space.", "Our own script averages the atoms' charges, and gives any maximum of the density on a bond between two like atoms of a non-metal or metalloid to those atoms.", "The values leave out spin–orbit coupling.", "The remaining notes are on the crystal's structure and ground state.", "With spin–orbit coupling a gap in r²SCAN+rVV10 is usually too narrow, so it needn't be nearer the real one than the gap without."], "caution": "The crystal's structure or ground state is in some doubt; see the notes after the results.", "structure": {"cell": {"a": 3.376, "b": 14.517, "c": 12.215, "beta": 97.86}, "sites": [["Pt", "2a", 0, 0, 0], ["C", "4e", 0.009, 0.0828, 0.7942], ["C", "4e", 0.1337, 0.5182, 0.2809], ["C", "4e", 0.4199, 0.1926, 0.4922], ["O", "4e", 0.0115, 0.1381, 0.719], ["O", "4e", 0.1066, 0.602, 0.6114], ["O", "4e", 0.1117, 0.5704, 0.3651], ["O", "4e", 0.2394, 0.5437, 0.1933], ["N", "4e", 0.329, 0.105, 0.5113], ["N", "4e", 0.3903, 0.2441, 0.0694], ["N", "4e", 0.4692, 0.7157, 0.1046], ["H", "4e", 0.2191, 0.0896, 0.5825], ["H", "4e", 0.3068, 0.2351, 0.6418], ["H", "4e", 0.2668, 0.0624, 0.4459], ["H", "4e", 0.3548, 0.7205, 0.6134], ["H", "4e", 0.3857, 0.6638, 0.1526], ["H", "4e", 0.5297, 0.1826, 0.0679]], "relaxed_in": "r²SCAN+rVV10", "starting_structure": "a measured one from the Crystallography Open Database"}, "values": {"mean_charges_e": {"Pt": 0.93, "C": 1.76, "O": -1.19, "N": -1.3, "H": 0.49}, "charges_of_unlike_sites_e": {"C1": 1.72, "C2": 1.72, "C3": 1.83, "O1": -1.24, "O2": -1.15, "O3": -1.14, "O4": -1.25}, "mean_basin_volumes_Å3": {"Pt": 19.2, "C": 4.4, "O": 15.2, "N": 15.5, "H": 2.8}}, "ground_state": {"method": "r²SCAN+rVV10", "program": "our DFT code", "energy_above_hull_meV_per_atom": 94, "magnetic_order": "none"}, "notes_on_the_results": {"notes": ["The remaining notes are on the crystal's structure and ground state.", "Its volume ends 8% smaller than in the measured structure from which it began. The calculation leaves out thermal and zero-point expansion.", "The ground state's band edges weren't searched for again with spin–orbit coupling, so its gap with that may be too wide.", "In our tests on crystals of molecules, so narrow a gap in r²SCAN+rVV10 was typically 25 to 40% narrower than HSE06's."]}, "run_times": {"this_property": ["Our DFT code, r²SCAN+rVV10 single point with Bader charges (66 atoms, 72 k-points): 44 s on 16 vCPUs (Intel Xeon)."]}}